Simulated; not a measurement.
{"formula": "K2BaSiTe4", "space_group": "I-42m", "property": "relaxed structure and formation energy", "method": {"name": "r²SCAN+rVV10", "program": "dft", "known_error": "On compounds with a large volume per atom in our tests, it missed measured formation enthalpies by 0.06 eV per atom and volumes by 1.7% on average. Its competing phases and elements may have used any of our builds. Put on one zero, their energies agreed within 0.13 meV per atom in nine of ten, but about one magnetic run in fifty ended in another state."}, "notes": ["A learned potential took the relaxation's first steps, and DFT finished it. No distortion of lower symmetry was looked for, except any that an order of spins or orbitals brings, so the crystal may be unstable against one.", "The values with spin–orbit coupling rest on a further run, with no atom moved. All the others leave it out.", "The hull is built from a list of measured and predicted phases of these elements, in the same method. Most of those were relaxed by a learned potential and then loosely by DFT, which in a few left the potential's cell as it was.", "The formation energy is relative to bcc K, bcc Ba, diamond Si and trigonal Te.", "Our list of phases has no other structure of this formula, so none was compared.", "The gap in r²SCAN+rVV10 is typically 20 to 30% too narrow, by our tests."], "values": {"formation_energy_eV_per_atom": -1.1, "energy_above_hull_meV_per_atom": 23, "cohesive_energy_eV_per_atom": 3.46, "band_gap_eV": 1.38, "gap_is_direct": true, "least_direct_gap_eV": 1.38, "density_g_per_cm3": 4.37, "volume_Å3_per_atom": 35.81, "magnetic_order": "none", "formation_energy_with_spin_orbit_eV_per_atom": -1.094, "band_gap_with_spin_orbit_eV": 1.34, "least_direct_gap_with_spin_orbit_eV": 1.34, "dimensions_of_bonding": 3, "is_polar": false, "nearest_neighbours_Å": {"Si–Te": 2.55, "K–Te": 3.39, "Ba–Te": 3.4}, "neighbours": {"K": "8 Te (4 at 3.39 and 4 at 4.07 Å) [KTe₈ triangular dodecahedron]", "Ba": "8 Te (4 at 3.40 and 4 at 4.06 Å) [BaTe₈ triangular dodecahedron]", "Si": "4 Te at 2.55 Å [SiTe₄ tetrahedron]", "Te": "1 Si at 2.55 Å, 4 K (2 at 3.39 and 2 at 4.07 Å) and 2 Ba at 3.40 and 4.06 Å"}, "lowest_mixture_of_other_formulas": [{"formula": "K3SiTe3", "space_group": "C2/m", "share_of_atoms": 0.583, "formation_energy_eV_per_atom": -0.974, "structure_is_from": "the Materials Project"}, {"formula": "Ba2SiTe5", "space_group": "Pnma", "share_of_atoms": 0.333, "formation_energy_eV_per_atom": -1.136, "structure_is_by_analogy": true}, {"formula": "BaTe", "space_group": "Fm-3m", "share_of_atoms": 0.083, "formation_energy_eV_per_atom": -2.114, "structure_is_from": "the Materials Project"}], "energy_above_that_mixture_meV_per_atom": 23}, "structure": {"cell": {"a": 8.327, "c": 8.263}, "sites": [["K", "4c", 0, 0.5, 0], ["Ba", "2a", 0, 0, 0], ["Si", "2b", 0, 0, 0.5], ["Te", "8i", 0.1782, 0.1782, 0.3237]], "relaxed_in": "r²SCAN+rVV10", "before_relaxation": {"source": "a calculated one, made by putting other elements into a structure from the Materials Project or the Crystallography Open Database and relaxing it with the learned potential PET-OMat", "space_group": "I-42m", "cell": {"a": 8.533, "c": 8.402}, "sites": [["K", "4c", 0, 0.5, 0], ["Ba", "2a", 0, 0, 0], ["Si", "2b", 0, 0, 0.5], ["Te", "8i", 0.1745, 0.1745, 0.3245]]}}, "notes_on_the_results": {"notes": ["Through its 8 Te, Ba shares edges with 2 Si, and corners with 8 Ba and 4 Si. Through its 4 Te, Si shares edges with 2 Ba, and corners with 4 Ba. That count leaves out K.", "No moments survive from a start with parallel spins.", "The band gap is direct, at the zone-boundary point k = (1, 0, 0). Here k is in the reciprocal axes of the conventional cell."]}, "run_times": {"relaxation_and_ground_state": ["The learned potential PET-MAD, first guess at the structure, which DFT may not use (8 atoms): 8 s on 4 vCPUs (AMD EPYC).", "r²SCAN+rVV10 single point, 2 runs (8 atoms): 9 s (32 k-points, spin-polarised) and 9 s (3×3×3 k-mesh) on 4 vCPUs (Intel Xeon).", "r²SCAN+rVV10 relaxation, 2 runs (8 atoms): 21 s (192 k-points, 5 steps) and 34 s (32 k-points, 7 steps) on 4 vCPUs (AMD EPYC).", "r²SCAN+rVV10 single point with band energies, 2 runs (8 atoms, 32 k-points): 13 s (bands at 8 k-points) and 23 s (bands at 37 k-points) on 4 vCPUs (Intel Xeon Platinum 8488C).", "r²SCAN+rVV10+SOC single point with band energies (8 atoms, 3×3×3 k-mesh, bands at 8 k-points): 11 s on 16 vCPUs (AMD EPYC).", "Together these used 11 vCPU-minutes."]}}